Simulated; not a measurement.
{"formula": "CsPb3Br7", "space_group": "C2/m", "property": "electric field gradients and quadrupole couplings", "method": {"name": "r²SCAN+rVV10", "program": "dft", "known_error": "In our tests on 74 crystals, 83 quadrupole couplings of various elements lay typically 10% from the measured ones, and within 25% four times in five, though small ones can be far off."}, "notes": ["The gradients are for atoms at rest. Vzz is the tensor's principal value of largest size. A coupling is the size of eQVzz/h, for the isotope's tabulated quadrupole moment Q (Stone, IAEA, INDC(NDS)-0833, 2021). A site's number counts its element's sites in the structure's order.", "Spin–orbit coupling is left out, which can move the gradients at and beside Pb. In our tests it moved some heavy elements' by next to nothing, and Bi's in Bi₂Se₃ by over half.", "We haven't compared a gradient at Pb1 and Pb2 with measurement, so the known error doesn't cover it.", "The remaining notes are on the crystal's structure and ground state.", "Without spin–orbit coupling, the gap in r²SCAN+rVV10 of a halide of Tl or Pb is typically about 10% too narrow.", "With spin–orbit coupling a gap in r²SCAN+rVV10 is usually too narrow, so it needn't be nearer the real one than the gap without."], "values": {"sites": {"Cs": {"Vzz_1e21_V_per_m2": -7.7, "asymmetry": 0.16, "isotope": "133Cs", "quadrupole_coupling_size_MHz": 0.638, "highest_NQR_line_MHz": 0.136}, "Pb1": {"Vzz_1e21_V_per_m2": -7.68, "asymmetry": 0.45}, "Pb2": {"Vzz_1e21_V_per_m2": 14.5, "asymmetry": 0.38}, "Br1": {"Vzz_1e21_V_per_m2": 23.2, "asymmetry": 0.57, "Vzz_axis": "along b (towards a neighbouring Pb)", "isotope": "79Br", "quadrupole_coupling_size_MHz": 173, "highest_NQR_line_MHz": 91.0}, "Br2": {"Vzz_1e21_V_per_m2": -8.01, "asymmetry": 0.35, "Vzz_axis": "at 76° to its shortest bond (to Pb)", "isotope": "79Br", "quadrupole_coupling_size_MHz": 59.8, "highest_NQR_line_MHz": 30.5}, "Br3": {"Vzz_1e21_V_per_m2": -14.2, "asymmetry": 0.37, "Vzz_axis": "at 77° to its shortest bond (to Pb)", "isotope": "79Br", "quadrupole_coupling_size_MHz": 106, "highest_NQR_line_MHz": 54.2}}}, "structure": {"cell": {"a": 9.438, "b": 11.027, "c": 7.437, "beta": 104.06}, "sites": [["Cs", "2a", 0, 0, 0], ["Pb", "2b", 0, 0.5, 0], ["Pb", "4h", 0, 0.2728, 0.5], ["Br", "2c", 0, 0, 0.5], ["Br", "4i", 0.3453, 0, 0.3062], ["Br", "8j", 0.1847, 0.2985, 0.2178]], "relaxed_in": "r²SCAN+rVV10", "starting_structure": "a calculated one from the Alexandria database"}, "ground_state": {"method": "r²SCAN+rVV10", "program": "dft", "energy_above_hull_meV_per_atom": 44, "magnetic_order": "none"}, "notes_on_the_results": {"notes": ["By Löwdin's projections, Br1's p orbital along the axis of Vzz holds 1.66 electrons, and the two across it 1.89 each on average; Br2's p orbital along the axis of Vzz holds 1.82 electrons, and the two across it 1.76 each on average; Br3's p orbital along the axis of Vzz holds 1.89 electrons, and the two across it 1.76 each on average. These counts move charge from anions to cations, so they compare only between sites with like neighbours, and to about 0.03 electron. In our tests such counts followed large changes of a gradient, but not always those of about 10%."]}, "run_times": {"this_property": ["r²SCAN+rVV10 single point with electric field gradients (11 atoms, 5×5×5 k-mesh): 7 s on 16 vCPUs (Intel Xeon).", "r²SCAN+rVV10 single point (11 atoms, 5×5×5 k-mesh): 13 s on 16 vCPUs (Intel Xeon).", "Together these used 5.3 vCPU-minutes."]}}